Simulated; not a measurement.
{"formula": "MnTa3(PO4)6", "space_group": "P1", "property": "magnetic ordering temperature, exchange couplings and magnons", "method": {"name": "r²SCAN+U (U = 1.7 eV on Mn) fit to collinear orders' energies, with a classical Monte Carlo", "program": "The DFT code and UppASD 6.0.2", "known_error": "On oxides and fluorides with a U it was mostly too low, and came within a quarter of the measured ordering temperature for 7 of 9 in our first test but only 1 of 11 in a second, where it gave 0.1 to 2 times the measured one, and it was far too high for a ferromagnetic iodide."}, "notes": ["These values belong to the calculated collinear order, which may well not be the real one, and another order would have others.", "The couplings are from the energies of collinear orders, with the relaxed crystal held. 14 runs were made, in cells of up to 68 atoms. The k-meshes have 12 points.", "The Curie–Weiss temperature is much rougher than an ordering temperature, and can have the wrong sign where couplings compete.", "With the same couplings, quantum spins S would have mean-field and Curie–Weiss temperatures (S + 1)/S times as large as these classical ones.", "With a U the couplings and magnons may still be too strong. Classical spins order too low, which can hide that in the temperature.", "The values leave out spin–orbit coupling.", "The remaining notes are on the crystal's structure and ground state.", "In our tests on oxides, the gap in r²SCAN with a U missed measured ones by 0.5 eV on average, and was about as often too wide as too narrow.", "r²SCAN+U can choose the wrong magnetic order, or give one to a crystal that really has none.", "With a U, an order of the d orbitals can distort a crystal far more than it really does."], "caution": "Some of these results are doubtful; see the notes after them.", "values": {"curie_temperature_K": null}, "structure": {"cell": {"a": 8.564, "b": 8.609, "c": 8.881, "alpha": 90.75, "beta": 118.04, "gamma": 119.62}, "sites": [["Mn", "1a", 0, 0, 0], ["Ta", "1a", 0.4223, 0.7106, 0.1376], ["Ta", "1a", 0.4279, 0.2131, 0.6456], ["Ta", "1a", 0.994, 0.4969, 0.4938], ["P", "1a", 0.2038, 0.8223, 0.3146], ["P", "1a", 0.2055, 0.8906, 0.823], ["P", "1a", 0.4881, 0.3808, 0.311], ["P", "1a", 0.4964, 0.6107, 0.8161], ["P", "1a", 0.9292, 0.3204, 0.8211], ["P", "1a", 0.93, 0.1045, 0.308], ["O", "1a", 0.0434, 0.8916, 0.8474], ["O", "1a", 0.0459, 0.8399, 0.1591], ["O", "1a", 0.082, 0.6379, 0.3487], ["O", "1a", 0.0854, 0.7288, 0.6521], ["O", "1a", 0.1132, 0.505, 0.9817], ["O", "1a", 0.1255, 0.1358, 0.4805], ["O", "1a", 0.2848, 0.5585, 0.6462], ["O", "1a", 0.3195, 0.2066, 0.1519], ["O", "1a", 0.3431, 0.074, 0.7952], ["O", "1a", 0.3449, 0.9855, 0.4909], ["O", "1a", 0.3618, 0.8647, 0.9824], ["O", "1a", 0.3634, 0.8122, 0.2854], ["O", "1a", 0.4683, 0.5495, 0.2817], ["O", "1a", 0.4676, 0.6095, 0.9753], ["O", "1a", 0.4936, 0.3529, 0.4842], ["O", "1a", 0.5118, 0.442, 0.7907], ["O", "1a", 0.6803, 0.7925, 0.8424], ["O", "1a", 0.7101, 0.4461, 0.3486], ["O", "1a", 0.7178, 0.2771, 0.7951], ["O", "1a", 0.7289, 0.9186, 0.2735], ["O", "1a", 0.9054, 0.2644, 0.3435], ["O", "1a", 0.919, 0.3635, 0.6497], ["O", "1a", 0.9517, 0.1085, 0.1485], ["O", "1a", 0.9535, 0.1617, 0.8423]], "relaxed_in": "r²SCAN+U (U = 1.7 eV on Mn)", "starting_structure": "a guess, made by putting other elements into another crystal's structure, and relaxing or resizing it with learned potentials"}, "ground_state": {"method": "r²SCAN+U", "program": "dft", "energy_above_hull_meV_per_atom": 0, "magnetic_order": "ferromagnetic", "kind_of_order_is_decided_in_this_method": false}, "notes_on_the_results": {"notes": ["The fit is too poor for any of the figures below to be given as a value. Such a misfit comes from couplings of more than two spins, from orbitals that are filled differently in different orders, or from longer couplings than could be fitted.", "They are fitted to E = −Σ J e·e over pairs of unit vectors, so a positive J favours parallel spins. There are 6 couplings, out to 9.0 Å, which take in those of longer bonds. Of the couplings, 3 are too small to tell from none, and taken as none. The fit misses the energies by 0.01 meV per spin, where those energies span 0.09 meV per spin. The spins are Mn 4.0 μB, by the orders' net moments.", "The chief couplings in meV, each with the first atom's number of such neighbours: Mn–Mn +0.01 (2 at 8.56 Å), +0.02 (2 at 8.88 Å), +0.01 (2 at 8.94 Å).", "All of one atom's couplings add up to: Mn +0.08 meV.", "In the model this order is stable against every small turn, so no spiral, canting or other order lies lower.", "In a classical Monte Carlo (UppASD) it orders at 0.23 K, against 0.32 K in mean field. The order's stiffness depends on distant couplings, which stand in for all longer ones, so the Monte Carlo's figure is rough. The Curie–Weiss temperature is +0.32 K for these classical spins.", "Magnons, by UppASD's linear spin-wave theory without anisotropy: their band is 0.08 meV wide, and the stiffness D of ħω = Dq² is 0.42 meV Å², the geometric mean of three principal values that run from 0.16 to 0.96. That is an exchange stiffness A of 0.00 pJ/m. But the long waves depend too much on distant couplings for that to be given as a value.", "The remaining notes are on the crystal's structure and ground state.", "The crystal's relaxation began in space group R3 with 34 atoms in the primitive cell, and didn't keep that symmetry.", "The magnetic order is undecided, since the lowest states are too close to rank with confidence. The spins lie 8.6 Å or more apart and hardly couple, so they would be paramagnetic at all but the lowest temperatures.", "The gap depends on the order: in r²SCAN+U and on the same k-points, another state, with opposed spins and no net moment, has a gap that is 0.08 eV wider."]}, "run_times": {"this_property": ["r²SCAN+U single point, 14 runs (68 atoms, 12 k-points, spin-polarised): 42 to 60 s each on 16 vCPUs (AMD EPYC), summing to 12 min.", "UppASD, classical Heisenberg Monte Carlo temperature scan with the model's ground state and spin waves (1 spin and 3 couplings per cell, supercells of some thousands of spins): 22 s on 16 vCPUs (AMD EPYC).", "Together these used 3.2 vCPU-hours."]}}